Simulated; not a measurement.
{"formula": "Ag2VF6", "space_group": "P4_2/mnm", "property": "electric field gradients and quadrupole couplings", "method": {"name": "r²SCAN+U (U = 1 eV on V)", "program": "dft", "known_error": "In our tests on 74 crystals, none a known magnet or with a U, 83 quadrupole couplings lay typically 10% from the measured ones, but small ones can be far off, and in four salts with nearly degenerate d orbitals Fe's Mössbauer splittings were mostly 1.6 to 3 times too large."}, "notes": ["The gradients are for atoms at rest. Vzz is the tensor's principal value of largest size. A coupling is the size of eQVzz/h, for the isotope's tabulated quadrupole moment Q (Stone, IAEA, INDC(NDS)-0833, 2021). A site's number counts its element's sites in the structure's order.", "The gradients are those of the magnetic state, whose order, uneven filling of the orbitals or slight distortion can give a site a gradient or an asymmetry that the structure's symmetry forbids. Where it makes a site's atoms differ, the largest is given. An NQR line leaves out the hyperfine field of that order, which would split it.", "The remaining notes are on the crystal's structure and ground state.", "In our tests on five chlorides and bromides, the gap in r²SCAN with a U was up to 1.5 eV too narrow. We have tested no fluoride, whose gap may be several eV too narrow.", "r²SCAN+U can choose the wrong magnetic order, or give one to a crystal that really has none.", "A U can give moments to a compound with one d electron that really has none, as it does the metal SrVO₃, and VO₂, whose ions really pair."], "caution": "Some of these results are doubtful; see the notes after them.", "values": {"sites": {"Ag": {"Vzz_1e21_V_per_m2": -3.58, "asymmetry": 0.99}, "V": {"Vzz_1e21_V_per_m2": 8.27, "asymmetry": 0.11, "Vzz_axis": "at right angles to c (towards a neighbouring F)", "isotope": "51V", "quadrupole_coupling_size_MHz": 10.4, "highest_NQR_line_MHz": 2.22}, "F1": {"Vzz_1e21_V_per_m2": 6.9, "asymmetry": 0.46}, "F2": {"Vzz_1e21_V_per_m2": 7.94, "asymmetry": 0.17}}}, "structure": {"cell": {"a": 5.137, "c": 10.299}, "sites": [["Ag", "4e", 0, 0, 0.3385], ["V", "2a", 0, 0, 0], ["F", "4f", 0.2487, 0.2487, 0], ["F", "8j", 0.3218, 0.3218, 0.3678]], "relaxed_in": "r²SCAN+U (U = 1 eV on V)", "starting_structure": "a calculated one from the Open Quantum Materials Database"}, "ground_state": {"method": "r²SCAN+U", "program": "dft", "energy_above_hull_meV_per_atom": 8, "magnetic_order": "antiferromagnetic", "kind_of_order_is_decided_in_this_method": false}, "notes_on_the_results": {"notes": ["Among the atoms of V, Vzz lies along 2 different directions.", "By Löwdin's projections, V's d orbitals hold 2.93 electrons, and dxy + dx²−y² − (dxz + dyz)/2 − dz² is +0.66, with z along the axis of Vzz. These counts move charge from anions to cations, so they compare only between sites with like neighbours, and to about 0.03 electron. A positive imbalance makes Vzz more positive, but uneven p orbitals, which aren't counted, often outweigh it.", "Where the asymmetry is near 1, Vzz's sign and axis say little.", "The remaining notes are on the crystal's structure and ground state.", "The crystal lies 8 meV per atom above another structure of this formula, one from our own calculations in space group P-1.", "The magnetic order is undecided, since the lowest states are too close to rank with confidence.", "The gap depends on the order: in r²SCAN+U and on the same k-points, another state, with a net moment of 1.0 μB per formula unit, has a gap that is 0.08 eV narrower.", "The electrons with a U may settle in several states, and this is the lowest that a search found in this cell."]}, "run_times": {"this_property": ["r²SCAN+U single point with electric field gradients (18 atoms, 150 k-points, spin-polarised): 19 s on 16 vCPUs (AMD EPYC).", "r²SCAN+U single point (18 atoms, 150 k-points, spin-polarised): 22 s on 16 vCPUs (AMD EPYC).", "Together these used 11 vCPU-minutes."]}}